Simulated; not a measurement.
{"material": "amorphous Zr₀.₉Hf₀.₁O₂ on SiGe", "family": "amorphous insulators on silicon, germanium and other cubic channels", "design": {"channel": "SiGe", "host": "Zr", "guest": "Hf", "share": 0.1, "nitrogen": 0}, "what": "one periodic stack of amorphous Zr₀.₉Hf₀.₁O₂ and SiGe(001), with two interfaces", "formula": "Hf4Zr35Ge44O94Si44", "method": "A stack is periodic, with two abrupt interfaces on SiGe(001), and has no native oxide, interlayer, hydrogen or fixed charge. The insulator has just enough extra anions to take the electrons of the faces' cut bonds. The channel is an unstrained, ordered cell of eight atoms, and not a random alloy. The insulator was melted and quenched between the faces by the learned potential PET-MAD, with every mass set to 25 u, under restraints that keep the channel whole, its back bonds free of anions, the anions apart and the film unpolarised. Then r²SCAN relaxed it for up to about eight steps at one k-point, with the channel's inner planes held, and lined up the two sides by the potentials at their atoms. The insulator's edges are medians over 6 cells of the glass alone, which PET-MAD quenched and r²SCAN relaxed. They are from PBE0 with 1/ε∞ of exact exchange, in one snapshot of PET-MAD's zero-point and 300 K vibrations. The channel's edges are HSE06's at r²SCAN's lattice, with the valence edge raised as spin–orbit coupling raises r²SCAN's. The code is our DFT code, but for the channel's lattice and spin–orbit shift and the glass's ε∞, which are VASP's.", "check_against_measurements": {"summary": "This method failed its check, against internal photoemission from one group on 12 channels and photoemission from seven groups on silicon. Between channels, a change in the insulator's conduction edge over the channel's valence edge was 0.68 eV off (root mean square), where 0.5 was allowed and predicting no change gives 0.70. A change of insulator was 0.69 eV off for electrons, against 0.64, and 0.87 for holes, against 0.92. Without silica, both were about twice as far off as predicting no change. Against internal photoemission, the conduction edges of insulators other than silica lay 0.5 eV too low on silicon, on average, and 0.5 eV too high on germanium. Barriers for holes were 0.7 eV too high on average, and Al₂O₃'s and HfO₂'s on silicon 0.9 to 2.3 eV too high. Nine of the alloy channels weren't compared, SiGe among them. The channel's gap, which the barrier for electrons subtracts, is unchecked, as are the density, the permittivity and the bonds.", "properties": {}}, "caveats": ["The potential feels no long-range field, and it sets where the ions near the interface end up, and so the interface's dipole. Melting eight pairs again in r²SCAN moved their mean barriers by up to 0.7 eV, and the standard errors leave that out.", "A stack has a gap if r²SCAN gives it over 0.3 eV at its one k-point. The others are averaged in, and the mean is unsound if they are the majority.", "By our own rule, a cell is partly crystallised if its cations' strongest Bragg peak is over half a perfect crystal's. Glassy ones have 0.15 to 0.4 of it, and some lie between.", "The hybrid's gaps of these glasses can miss those of real films by about 2 eV either way. Silica's is 9.9 eV against a measured 8.9 (Afanas'ev and Stesmans, 2000)."], "this_stack": {"electron_barrier_ev": 1.466, "hole_barrier_ev": 3.228, "r2scan_gap_at_one_k_point_ev": 0.792}, "mean_of_all_stacks": {"electron_barrier_ev": 1.624, "hole_barrier_ev": 3.071, "percent_with_a_gap": 100.0}, "partly_crystallised": false, "strongest_bragg_peak_of_the_cations": 0.301, "mean_atom_of_the_channel_faces": {"bonds_to_insulator_anions": 2.062, "bonds_to_insulator_cations": 0.0, "bonds_along_the_face": 0.0, "share_with_under_four_bonds": 0.062}, "largest_force_left_ev_angstrom": 0.048, "quench_ps": 13.8, "structure_from_learned_potential": {"lattice_angstrom": [[11.106, 0.0, 0.0], [0.0, 11.106, 0.0], [0.0, 0.0, 30.155]], "sites_fractional": [["Si", 0.0403, 0.0165, 0.4663], ["Ge", 0.238, 0.2418, 0.4559], ["Si", 0.9893, 0.4768, 0.4656], ["Ge", 0.2746, 0.7517, 0.4653], ["Si", 0.4968, 0.9553, 0.4639], ["Ge", 0.7782, 0.2819, 0.451], ["Si", 0.5315, 0.5175, 0.459], ["Ge", 0.7356, 0.7338, 0.4613], ["Si", 0.1173, 0.3789, 0.4133], ["Ge", 0.3936, 0.1165, 0.4191], ["Si", 0.1348, 0.8759, 0.4185], ["Ge", 0.3843, 0.6175, 0.4149], ["Si", 0.6293, 0.3863, 0.4092], ["Ge", 0.8934, 0.118, 0.4175], ["Si", 0.627, 0.8694, 0.4121], ["Ge", 0.8917, 0.6254, 0.4189], ["Si", 0.0034, 0.2476, 0.3682], ["Ge", 0.2538, 0.0027, 0.3703], ["Si", 0.0089, 0.7543, 0.3714], ["Ge", 0.248, 0.5015, 0.3691], ["Si", 0.5057, 0.2498, 0.3696], ["Ge", 0.7522, 0.0034, 0.3702], ["Si", 0.5013, 0.7478, 0.3678], ["Ge", 0.7572, 0.5122, 0.3675], ["Si", 0.1223, 0.125, 0.3223], ["Ge", 0.3778, 0.375, 0.3223], ["Si", 0.1223, 0.625, 0.3223], ["Ge", 0.3778, 0.875, 0.3223], ["Si", 0.6223, 0.125, 0.3223], ["Ge", 0.8778, 0.375, 0.3223], ["Si", 0.6223, 0.625, 0.3223], ["Ge", 0.8778, 0.875, 0.3223], ["Si", 0.0027, 0.0, 0.2762], ["Ge", 0.2472, 0.25, 0.2762], ["Si", 0.0027, 0.5, 0.2762], ["Ge", 0.2472, 0.75, 0.2762], ["Si", 0.5027, 0.0, 0.2762], ["Ge", 0.7472, 0.25, 0.2762], ["Si", 0.5027, 0.5, 0.2762], ["Ge", 0.7472, 0.75, 0.2762], ["Si", 0.1223, 0.375, 0.2302], ["Ge", 0.3778, 0.125, 0.2302], ["Si", 0.1223, 0.875, 0.2302], ["Ge", 0.3778, 0.625, 0.2302], ["Si", 0.6223, 0.375, 0.2302], ["Ge", 0.8778, 0.125, 0.2302], ["Si", 0.6223, 0.875, 0.2302], ["Ge", 0.8778, 0.625, 0.2302], ["Si", 0.0027, 0.25, 0.1841], ["Ge", 0.2472, 0.0, 0.1841], ["Si", 0.0027, 0.75, 0.1841], ["Ge", 0.2472, 0.5, 0.1841], ["Si", 0.5027, 0.25, 0.1841], ["Ge", 0.7472, 0.0, 0.1841], ["Si", 0.5027, 0.75, 0.1841], ["Ge", 0.7472, 0.5, 0.1841], ["Si", 0.1223, 0.125, 0.1381], ["Ge", 0.3778, 0.375, 0.1381], ["Si", 0.1223, 0.625, 0.1381], ["Ge", 0.3778, 0.875, 0.1381], ["Si", 0.6223, 0.125, 0.1381], ["Ge", 0.8778, 0.375, 0.1381], ["Si", 0.6223, 0.625, 0.1381], ["Ge", 0.8778, 0.875, 0.1381], ["Si", 0.9955, 0.006, 0.0933], ["Ge", 0.2459, 0.2503, 0.0921], ["Si", 0.0035, 0.5052, 0.0925], ["Ge", 0.2504, 0.7447, 0.0916], ["Si", 0.4997, 0.0015, 0.0892], ["Ge", 0.7457, 0.2507, 0.092], ["Si", 0.5013, 0.5029, 0.0915], ["Ge", 0.739, 0.7544, 0.0877], ["Si", 0.1259, 0.3828, 0.0477], ["Ge", 0.3813, 0.1389, 0.044], ["Si", 0.1149, 0.8769, 0.0524], ["Ge", 0.401, 0.6443, 0.0436], ["Si", 0.6136, 0.3693, 0.0454], ["Ge", 0.8806, 0.135, 0.0452], ["Si", 0.5987, 0.8676, 0.0371], ["Ge", 0.8894, 0.6394, 0.0449], ["Si", 0.9814, 0.2895, 0.0021], ["Ge", 0.2437, 0.9988, 0.0088], ["Si", 0.0188, 0.7628, 0.9974], ["Ge", 0.2906, 0.4806, 0.006], ["Si", 0.4987, 0.2557, 0.9904], ["Ge", 0.7219, 0.0276, 0.0031], ["Si", 0.4546, 0.8281, 0.971], ["Ge", 0.7664, 0.4876, 0.0102], ["Zr", 0.257, 0.9092, 0.8297], ["O", 0.0576, 0.5277, 0.5088], ["O", 0.8697, 0.3776, 0.9885], ["O", 0.7468, 0.0111, 0.9433], ["Zr", 0.8518, 0.4044, 0.7722], ["Zr", 0.3917, 0.4106, 0.9042], ["Zr", 0.2153, 0.6547, 0.9148], ["O", 0.4643, 0.4518, 0.4991], ["O", 0.3218, 0.7848, 0.6412], ["Zr", 0.4005, 0.3837, 0.556], ["O", 0.3659, 0.3834, 0.7173], ["O", 0.7585, 0.0141, 0.6849], ["O", 0.4573, 0.1849, 0.5575], ["O", 0.6894, 0.2356, 0.4957], ["O", 0.993, 0.9434, 0.5087], ["O", 0.2695, 0.4991, 0.5788], ["O", 0.711, 0.2225, 0.6], ["Zr", 0.8707, 0.1699, 0.8565], ["Zr", 0.6382, 0.1392, 0.5446], ["Zr", 0.3137, 0.1999, 0.8254], ["O", 0.9273, 0.7057, 0.7678], ["O", 0.4502, 0.0211, 0.6848], ["O", 0.3284, 0.8589, 0.7644], ["O", 0.8159, 0.467, 0.6298], ["O", 0.245, 0.2891, 0.8857], ["O", 0.2783, 0.5242, 0.8683], ["O", 0.2998, 0.0264, 0.6069], ["O", 0.9747, 0.4728, 0.8137], ["O", 0.0995, 0.8627, 0.8009], ["Hf", 0.582, 0.0866, 0.9143], ["O", 0.0621, 0.5868, 0.8819], ["O", 0.8855, 0.7993, 0.8514], ["O", 0.6421, 0.1411, 0.7397], ["O", 0.5699, 0.9513, 0.7818], ["O", 0.5335, 0.5452, 0.8838], ["O", 0.4178, 0.8148, 0.8422], ["O", 0.6774, 0.9112, 0.867], ["O", 0.6404, 0.6804, 0.5907], ["O", 0.1206, 0.6899, 0.9706], ["O", 0.5658, 0.9847, 0.5107], ["Zr", 0.7756, 0.6484, 0.7252], ["O", 0.6502, 0.3338, 0.7922], ["O", 0.4406, 0.1993, 0.7767], ["O", 0.1171, 0.7885, 0.5853], ["O", 0.9335, 0.8373, 0.9643], ["Zr", 0.8029, 0.6571, 0.6202], ["O", 0.5107, 0.9196, 0.9329], ["O", 0.2112, 0.073, 0.7865], ["O", 0.1246, 0.3054, 0.6691], ["O", 0.2455, 0.7103, 0.522], ["Zr", 0.9561, 0.3794, 0.6648], ["O", 0.4182, 0.7164, 0.9364], ["O", 0.3311, 0.871, 0.9924], ["O", 0.9965, 0.1029, 0.7095], ["Zr", 0.1189, 0.1399, 0.9102], ["O", 0.4426, 0.5781, 0.7796], ["O", 0.93, 0.5017, 0.72], ["O", 0.9795, 0.9907, 0.6161], ["O", 0.8833, 0.3822, 0.4782], ["Zr", 0.4476, 0.1225, 0.6259], ["O", 0.9066, 0.9566, 0.7645], ["O", 0.4902, 0.8002, 0.7052], ["O", 0.6356, 0.4285, 0.6992], ["O", 0.9646, 0.0449, 0.8871], ["Zr", 0.7696, 0.8765, 0.8055], ["Zr", 0.0351, 0.702, 0.8267], ["Hf", 0.6567, 0.3713, 0.6346], ["Hf", 0.2826, 0.4924, 0.7615], ["O", 0.1945, 0.5416, 0.7048], ["O", 0.2554, 0.4961, 0.9482], ["O", 0.2424, 0.0599, 0.8674], ["Zr", 0.255, 0.4395, 0.6474], ["O", 0.0779, 0.5096, 0.6263], ["O", 0.1853, 0.0402, 0.9573], ["Zr", 0.0906, 0.9814, 0.7471], ["O", 0.4039, 0.8477, 0.4745], ["O", 0.6972, 0.8027, 0.7472], ["O", 0.215, 0.3588, 0.8], ["O", 0.7926, 0.8484, 0.6072], ["O", 0.2779, 0.2883, 0.5113], ["O", 0.9054, 0.6956, 0.6773], ["O", 0.4091, 0.3814, 0.9828], ["O", 0.7802, 0.022, 0.5557], ["Zr", 0.8083, 0.0667, 0.622], ["Zr", 0.596, 0.1531, 0.811], ["O", 0.6274, 0.6182, 0.4757], ["O", 0.0485, 0.24, 0.9598], ["Zr", 0.9493, 0.8656, 0.5669], ["Zr", 0.3132, 0.8859, 0.6948], ["Zr", 0.4891, 0.7766, 0.7805], ["O", 0.4741, 0.1046, 0.8572], ["O", 0.6038, 0.1348, 0.9842], ["Zr", 0.2915, 0.8486, 0.5721], ["O", 0.4888, 0.2425, 0.9333], ["O", 0.6174, 0.7021, 0.8245], ["Zr", 0.4963, 0.695, 0.6404], ["O", 0.9022, 0.2348, 0.7944], ["O", 0.7648, 0.0654, 0.8085], ["O", 0.2041, 0.0326, 0.6907], ["O", 0.9193, 0.2127, 0.638], ["O", 0.6671, 0.6623, 0.6723], ["O", 0.4513, 0.3582, 0.8422], ["O", 0.9305, 0.6742, 0.5712], ["Zr", 0.6445, 0.8557, 0.563], ["O", 0.7597, 0.7999, 0.5142], ["O", 0.1288, 0.1312, 0.4807], ["O", 0.4679, 0.8078, 0.5787], ["Zr", 0.5303, 0.305, 0.7256], ["Zr", 0.8374, 0.123, 0.7414], ["Zr", 0.5595, 0.7508, 0.8872], ["O", 0.01, 0.2804, 0.8738], ["Zr", 0.5697, 0.4985, 0.8205], ["Zr", 0.0922, 0.1273, 0.6473], ["O", 0.1766, 0.7873, 0.8715], ["Zr", 0.0561, 0.6608, 0.7197], ["O", 0.6964, 0.1901, 0.8755], ["O", 0.3318, 0.2872, 0.6159], ["O", 0.1334, 0.8217, 0.7112], ["Zr", 0.1101, 0.6041, 0.5663], ["O", 0.5434, 0.2417, 0.6634], ["O", 0.4098, 0.5504, 0.6492], ["O", 0.1548, 0.6201, 0.7823], ["Hf", 0.1133, 0.4228, 0.8538], ["O", 0.1096, 0.1758, 0.5831], ["O", 0.8466, 0.2961, 0.7144], ["O", 0.552, 0.4224, 0.5877], ["O", 0.7058, 0.7354, 0.9259], ["Zr", 0.2466, 0.1332, 0.5497], ["O", 0.2522, 0.9686, 0.5264], ["O", 0.7281, 0.5414, 0.7785], ["Zr", 0.8223, 0.862, 0.9126], ["O", 0.5917, 0.0156, 0.6053], ["Zr", 0.6025, 0.9638, 0.7142]]}, "structure_after_r2scan": {"lattice_angstrom": [[11.106, 0.0, 0.0], [0.0, 11.106, 0.0], [0.0, 0.0, 30.155]], "sites_fractional": [["Si", 0.0362, 0.0132, 0.4644], ["Ge", 0.233, 0.2383, 0.4546], ["Si", 0.9851, 0.4733, 0.4631], ["Ge", 0.2714, 0.75, 0.4631], ["Si", 0.4913, 0.9526, 0.4617], ["Ge", 0.7756, 0.2782, 0.4511], ["Si", 0.5303, 0.515, 0.459], ["Ge", 0.732, 0.7316, 0.4608], ["Si", 0.1162, 0.3757, 0.4124], ["Ge", 0.3903, 0.117, 0.4197], ["Si", 0.1329, 0.8735, 0.4178], ["Ge", 0.3821, 0.6144, 0.415], ["Si", 0.6288, 0.3828, 0.41], ["Ge", 0.8891, 0.1163, 0.4176], ["Si", 0.6252, 0.8673, 0.4116], ["Ge", 0.8883, 0.6255, 0.4188], ["Si", 0.0006, 0.2453, 0.3677], ["Ge", 0.2528, 0.0011, 0.3699], ["Si", 0.0067, 0.753, 0.3706], ["Ge", 0.2471, 0.4992, 0.3683], ["Si", 0.5043, 0.2489, 0.3695], ["Ge", 0.7505, 0.0011, 0.3694], ["Si", 0.499, 0.7456, 0.3675], ["Ge", 0.7551, 0.5098, 0.3675], ["Si", 0.1223, 0.125, 0.3223], ["Ge", 0.3778, 0.375, 0.3223], ["Si", 0.1223, 0.625, 0.3223], ["Ge", 0.3778, 0.875, 0.3223], ["Si", 0.6223, 0.125, 0.3223], ["Ge", 0.8778, 0.375, 0.3223], ["Si", 0.6223, 0.625, 0.3223], ["Ge", 0.8778, 0.875, 0.3223], ["Si", 0.0027, 0.0, 0.2762], ["Ge", 0.2472, 0.25, 0.2762], ["Si", 0.0027, 0.5, 0.2762], ["Ge", 0.2472, 0.75, 0.2762], ["Si", 0.5027, 0.0, 0.2762], ["Ge", 0.7472, 0.25, 0.2762], ["Si", 0.5027, 0.5, 0.2762], ["Ge", 0.7472, 0.75, 0.2762], ["Si", 0.1223, 0.375, 0.2302], ["Ge", 0.3778, 0.125, 0.2302], ["Si", 0.1223, 0.875, 0.2302], ["Ge", 0.3778, 0.625, 0.2302], ["Si", 0.6223, 0.375, 0.2302], ["Ge", 0.8778, 0.125, 0.2302], ["Si", 0.6223, 0.875, 0.2302], ["Ge", 0.8778, 0.625, 0.2302], ["Si", 0.0027, 0.25, 0.1841], ["Ge", 0.2472, 0.0, 0.1841], ["Si", 0.0027, 0.75, 0.1841], ["Ge", 0.2472, 0.5, 0.1841], ["Si", 0.5027, 0.25, 0.1841], ["Ge", 0.7472, 0.0, 0.1841], ["Si", 0.5027, 0.75, 0.1841], ["Ge", 0.7472, 0.5, 0.1841], ["Si", 0.1223, 0.125, 0.1381], ["Ge", 0.3778, 0.375, 0.1381], ["Si", 0.1223, 0.625, 0.1381], ["Ge", 0.3778, 0.875, 0.1381], ["Si", 0.6223, 0.125, 0.1381], ["Ge", 0.8778, 0.375, 0.1381], ["Si", 0.6223, 0.625, 0.1381], ["Ge", 0.8778, 0.875, 0.1381], ["Si", 0.9963, 0.0043, 0.0928], ["Ge", 0.2443, 0.2514, 0.0915], ["Si", 0.0034, 0.5046, 0.0924], ["Ge", 0.2507, 0.7431, 0.092], ["Si", 0.4977, 0.0038, 0.0894], ["Ge", 0.7483, 0.2488, 0.0917], ["Si", 0.5001, 0.5019, 0.0924], ["Ge", 0.736, 0.7563, 0.0888], ["Si", 0.1275, 0.386, 0.0458], ["Ge", 0.3739, 0.1331, 0.0426], ["Si", 0.1126, 0.8705, 0.052], ["Ge", 0.4061, 0.6474, 0.0443], ["Si", 0.6049, 0.3625, 0.0464], ["Ge", 0.8835, 0.1336, 0.0433], ["Si", 0.6, 0.8738, 0.0377], ["Ge", 0.8807, 0.6379, 0.0462], ["Si", 0.9844, 0.2879, 0.0014], ["Ge", 0.2414, 0.9863, 0.0073], ["Si", 0.0049, 0.7602, 0.9989], ["Ge", 0.2963, 0.4873, 0.0069], ["Si", 0.4893, 0.251, 0.9898], ["Ge", 0.7202, 0.0316, 0.0023], ["Si", 0.4649, 0.828, 0.9749], ["Ge", 0.7696, 0.4705, 0.0177], ["Zr", 0.2426, 0.893, 0.8288], ["O", 0.0527, 0.5232, 0.5069], ["O", 0.8705, 0.3767, 0.9881], ["O", 0.7405, 0.0111, 0.9423], ["Zr", 0.8292, 0.3861, 0.7681], ["Zr", 0.3772, 0.4039, 0.9031], ["Zr", 0.1694, 0.6315, 0.9122], ["O", 0.4628, 0.4501, 0.4996], ["O", 0.3085, 0.7739, 0.6384], ["Zr", 0.3934, 0.379, 0.5548], ["O", 0.3562, 0.3702, 0.7185], ["O", 0.7428, 0.9985, 0.683], ["O", 0.4503, 0.1785, 0.5562], ["O", 0.6874, 0.2329, 0.4967], ["O", 0.9877, 0.9404, 0.5071], ["O", 0.2606, 0.4935, 0.5776], ["O", 0.6978, 0.2097, 0.6006], ["Zr", 0.8569, 0.1516, 0.8534], ["Zr", 0.6305, 0.1321, 0.5431], ["Zr", 0.2999, 0.1855, 0.8243], ["O", 0.9103, 0.6891, 0.7655], ["O", 0.4365, 0.0057, 0.6821], ["O", 0.3141, 0.8428, 0.764], ["O", 0.8031, 0.4545, 0.6279], ["O", 0.2292, 0.2731, 0.8839], ["O", 0.2471, 0.504, 0.8677], ["O", 0.2848, 0.0225, 0.6053], ["O", 0.9517, 0.4509, 0.81], ["O", 0.0863, 0.8449, 0.7988], ["Hf", 0.573, 0.0838, 0.9139], ["O", 0.0285, 0.5663, 0.8787], ["O", 0.8741, 0.7918, 0.8493], ["O", 0.6288, 0.1254, 0.7378], ["O", 0.5564, 0.937, 0.7806], ["O", 0.5155, 0.5277, 0.8836], ["O", 0.4055, 0.8049, 0.8427], ["O", 0.6685, 0.9071, 0.8665], ["O", 0.6285, 0.6711, 0.5878], ["O", 0.094, 0.6753, 0.9706], ["O", 0.5614, 0.9788, 0.5089], ["Zr", 0.7563, 0.6314, 0.7228], ["O", 0.6315, 0.3181, 0.7904], ["O", 0.4272, 0.1815, 0.7757], ["O", 0.1045, 0.7813, 0.5807], ["O", 0.9228, 0.841, 0.9663], ["Zr", 0.7898, 0.645, 0.6176], ["O", 0.5077, 0.9204, 0.9338], ["O", 0.1966, 0.0564, 0.7853], ["O", 0.1123, 0.2911, 0.667], ["O", 0.2411, 0.7055, 0.5196], ["Zr", 0.9438, 0.3638, 0.6619], ["O", 0.4612, 0.7061, 0.945], ["O", 0.3292, 0.8615, 0.9883], ["O", 0.9834, 0.0832, 0.7061], ["Zr", 0.1081, 0.1282, 0.9095], ["O", 0.4253, 0.5685, 0.7802], ["O", 0.914, 0.4845, 0.7176], ["O", 0.9682, 0.9773, 0.6133], ["O", 0.8796, 0.38, 0.4774], ["Zr", 0.4368, 0.1118, 0.6241], ["O", 0.894, 0.9394, 0.7626], ["O", 0.4747, 0.7851, 0.7037], ["O", 0.6284, 0.4142, 0.7], ["O", 0.9505, 0.0286, 0.8864], ["Zr", 0.7552, 0.8608, 0.8039], ["Zr", 0.0145, 0.688, 0.8228], ["Hf", 0.6452, 0.3585, 0.6349], ["Hf", 0.2686, 0.4775, 0.7608], ["O", 0.181, 0.525, 0.7039], ["O", 0.2666, 0.5101, 0.9484], ["O", 0.2273, 0.0443, 0.8659], ["Zr", 0.2405, 0.4281, 0.645], ["O", 0.0668, 0.4978, 0.6244], ["O", 0.1747, 0.0327, 0.9574], ["Zr", 0.0784, 0.9648, 0.7449], ["O", 0.4018, 0.843, 0.4732], ["O", 0.682, 0.7863, 0.7455], ["O", 0.1973, 0.3409, 0.7972], ["O", 0.7796, 0.8374, 0.6058], ["O", 0.2716, 0.2863, 0.5102], ["O", 0.8889, 0.6794, 0.6757], ["O", 0.4042, 0.3781, 0.9822], ["O", 0.772, 0.0131, 0.5548], ["Zr", 0.7976, 0.0521, 0.6209], ["Zr", 0.5824, 0.1328, 0.8092], ["O", 0.6239, 0.6174, 0.4764], ["O", 0.0448, 0.2408, 0.957], ["Zr", 0.9326, 0.8562, 0.5625], ["Zr", 0.2997, 0.8682, 0.6935], ["Zr", 0.4744, 0.7623, 0.7814], ["O", 0.4611, 0.0969, 0.8569], ["O", 0.6027, 0.1406, 0.9822], ["Zr", 0.2793, 0.842, 0.5689], ["O", 0.4726, 0.2344, 0.9328], ["O", 0.6054, 0.6931, 0.825], ["Zr", 0.4819, 0.6819, 0.6378], ["O", 0.8852, 0.2186, 0.7909], ["O", 0.7527, 0.0482, 0.806], ["O", 0.1916, 0.0146, 0.6889], ["O", 0.91, 0.1986, 0.6351], ["O", 0.6508, 0.6473, 0.6693], ["O", 0.4282, 0.3528, 0.8387], ["O", 0.9193, 0.6633, 0.5701], ["Zr", 0.6314, 0.8472, 0.5615], ["O", 0.7595, 0.7954, 0.5146], ["O", 0.1247, 0.1276, 0.4798], ["O", 0.4556, 0.7997, 0.5766], ["Zr", 0.5184, 0.2906, 0.726], ["Zr", 0.8253, 0.105, 0.7386], ["Zr", 0.558, 0.7513, 0.8894], ["O", 0.9954, 0.2603, 0.8703], ["Zr", 0.5536, 0.4862, 0.8202], ["Zr", 0.0824, 0.112, 0.6442], ["O", 0.1609, 0.7676, 0.8699], ["Zr", 0.0397, 0.6416, 0.7172], ["O", 0.6848, 0.1808, 0.872], ["O", 0.3194, 0.2789, 0.613], ["O", 0.1209, 0.8014, 0.71], ["Zr", 0.1008, 0.5967, 0.5644], ["O", 0.5262, 0.2315, 0.6629], ["O", 0.3941, 0.5393, 0.6498], ["O", 0.1351, 0.5988, 0.7813], ["Hf", 0.0918, 0.4029, 0.8488], ["O", 0.0984, 0.1663, 0.5807], ["O", 0.8329, 0.2767, 0.7105], ["O", 0.5412, 0.4179, 0.5895], ["O", 0.712, 0.7308, 0.9224], ["Zr", 0.237, 0.1294, 0.5473], ["O", 0.2499, 0.9648, 0.5237], ["O", 0.7105, 0.5282, 0.7771], ["Zr", 0.8216, 0.8643, 0.9114], ["O", 0.5802, 0.004, 0.603], ["Zr", 0.5869, 0.9483, 0.7126]]}, "definitions": "The barrier for holes is the channel's valence edge less the insulator's, and that for electrons is the insulator's conduction edge less the channel's. By our own rule, the glass's valence edge passes over one filled level for every 20 anions, which in oxides usually puts it 0.2 to 0.7 eV under the highest, and with nitrogen can put it further. Its conduction edge passes over up to as many empty levels that are spread over fewer than ten atoms.", "run_times": ["r²SCAN and HSE06 on the channel's crystal in our DFT code (8 atoms): 40 s on 16 vCPUs (AMD EPYC).", "melt, quench and vibrations of the glass with PET-MAD, 6 runs (99 atoms): 2,124 to 2,845 s each on 4 vCPUs (AMD EPYC).", "r²SCAN relaxation of the glass in our DFT code, 6 runs (99 atoms): 138 to 307 s each on 16 vCPUs (AMD EPYC).", "levels of the glass in our DFT code, once with HSE06 and twice with dielectric-dependent PBE0, 6 runs (99 atoms): 221 to 571 s each on 16 vCPUs (AMD EPYC, Intel Xeon).", "melt and quench of the insulator on the channel with PET-MAD, 10 runs (221 atoms): 584 to 1,356 s each on 16 vCPUs (AMD EPYC, Intel Xeon).", "r²SCAN relaxation of the stack in our DFT code, 10 runs (221 atoms): 217 to 751 s each on 16 vCPUs (AMD EPYC, Intel Xeon)."]}